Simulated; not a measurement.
{"formula": "NiCo4VS8", "space_group": "R3m", "property": "pair of antisites", "of": {"defect": "Co and V on each other's sites", "charge": 0}, "method": {"name": "r²SCAN supercell, relaxed in a fixed cell", "program": "dft", "known_error": "It wasn't checked against measurement; in our tests larger cells changed it by up to 0.52 eV, and may change it by more where the two atoms aren't neighbours or leave their sites."}, "notes": ["Two nearby atoms of unlike elements, from among Co, Ni and V, were exchanged in an antiferromagnetic supercell of 112 atoms that repeats every 13.1 Å, and all atoms were relaxed in the fixed cell.", "Only the neutral defect was calculated, though in a crystal with a gap a charged one may cost less.", "An element's sites are numbered in the order in which the structure lists them.", "The remaining notes are on the crystal's structure and ground state.", "r²SCAN's large moments can open a gap in a chalcogenide or pnictide of Fe, Co or Ni that is really a metal, as FeSe is, though a real gap may also be over twice as wide.", "r²SCAN can choose the wrong magnetic order, or give one to a crystal that really has none."], "caution": "The crystal's structure or ground state is in some doubt; see the notes after the results.", "values": {"energy_to_exchange_two_nearby_atoms_eV": 0.1}, "structure": {"cell": {"a": 6.792, "c": 15.789}, "sites": [["Ni", "3a", 0, 0, 0], ["Co", "3a", 0, 0, 0.2437], ["Co", "9b", 0.1697, 0.8303, 0.4551], ["V", "3a", 0, 0, 0.6521], ["S", "3a", 0, 0, 0.3834], ["S", "3a", 0, 0, 0.864], ["S", "9b", 0.1661, 0.8339, 0.7149], ["S", "9b", 0.1839, 0.8161, 0.2041]], "relaxed_in": "r²SCAN", "starting_structure": "a calculated one from the Alexandria database"}, "ground_state": {"method": "r²SCAN", "program": "dft", "energy_above_hull_meV_per_atom": 29, "magnetic_order": "antiferromagnetic", "kind_of_order_is_decided_in_this_method": false}, "notes_on_the_results": {"notes": ["The cheapest pair is Co2–V (2.89 Å), whose exchange takes 0.10 eV.", "The mean distance to the atoms that were nearest to each site goes from 2.28 to 2.38 Å with V on Co2's site (6 S, which end at 2.20 to 2.55 Å) and from 2.19 to 2.24 Å with Co on V's site (3 S). The only distance that shortens by 0.4 Å or more, to under 3.6 Å, is S–V, from 4.05 to 3.46 Å.", "The crystal's gap in r²SCAN is 0.15 eV, and the swap leaves no level deep in it, and no free electrons or holes.", "A learned potential (PET-OMat) gave DFT its first guesses, and found no other low minimum by pushing the atoms around this pair, leaving aside any in which it goes back. Also relaxed: another Co2–V (2.89 Å), 0.01 eV higher; Co1–Ni (4.17 Å), 0.34 eV higher; Co1–Ni (3.85 Å), 0.34 eV higher; Co2–Ni (3.85 Å), 0.56 eV higher; Co1–V (4.10 Å), 0.56 eV higher; Co2–Ni (3.86 Å), 0.59 eV higher; Co2–Ni (3.90 Å), 0.64 eV higher; another Co2–Ni (3.90 Å), 0.64 eV higher. A further pair was relaxed only with that potential, which puts Ni–V (3.93 Å) higher, though it can misrank them.", "The remaining notes are on the crystal's structure and ground state.", "The magnetic order is undecided, since the states that were compared may fill their orbitals differently."]}, "run_times": {"this_property": ["The learned potential PET-OMat, relaxations of a supercell with an antisite pair (112 atoms, 10 defect positions): 71 s on 16 vCPUs (AMD EPYC).", "r²SCAN relaxation in a fixed cell, 13 runs (112 atoms, 6 k-points, spin-polarised): from 1.7 min (5 steps) to 5.3 min (7 steps) on 16 vCPUs (AMD EPYC), summing to 38 min.", "r²SCAN single point, 36 runs (spin-polarised): from 47 s (28 atoms, 108 k-points) to 9.1 min (112 atoms, 3×3×3 k-mesh) on 16 vCPUs, summing to 82 min.", "Together these used 32 vCPU-hours.", "Its runs, timed or not, include those on the perfect crystal."]}}